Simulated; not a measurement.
{"formula": "Y3Mg3Zn2Ga", "space_group": "P-62m", "property": "electric field gradients and quadrupole couplings", "method": {"name": "r²SCAN", "program": "dft", "known_error": "In our tests on 74 crystals, 83 quadrupole couplings of various elements lay typically 10% from the measured ones, and within 25% four times in five, though small ones can be far off."}, "notes": ["The gradients are for atoms at rest. Vzz is the tensor's principal value of largest size. A coupling is the size of eQVzz/h, for the isotope's tabulated quadrupole moment Q (Stone, IAEA, INDC(NDS)-0833, 2021)."], "caution": "Some of these results are doubtful; see the notes after them.", "values": {"sites": {"Y": {"Vzz_1e21_V_per_m2": 4.84, "asymmetry": 0.91}, "Mg": {"Vzz_1e21_V_per_m2": 0.35, "asymmetry": 0.65, "isotope": "25Mg", "quadrupole_coupling_size_MHz": 1.7, "highest_NQR_line_MHz": 0.477}, "Zn": {"Vzz_1e21_V_per_m2": -0.54, "asymmetry": 0.0, "isotope": "67Zn", "quadrupole_coupling_size_MHz": 1.59, "highest_NQR_line_MHz": 0.476}, "Ga": {"Vzz_1e21_V_per_m2": -2.77, "asymmetry": 0.0, "Vzz_axis": "along c", "isotope": "69Ga", "quadrupole_coupling_size_MHz": 11.4, "highest_NQR_line_MHz": 5.72}}}, "structure": {"cell": {"a": 7.391, "c": 4.317}, "sites": [["Y", "3f", 0.4158, 0, 0], ["Mg", "3g", 0.7575, 0, 0.5], ["Zn", "2d", "1/3", "2/3", 0.5], ["Ga", "1a", 0, 0, 0]], "relaxed_in": "r²SCAN", "starting_structure": "a calculated one from the Open Quantum Materials Database"}, "ground_state": {"method": "r²SCAN", "program": "dft", "energy_above_hull_meV_per_atom": 42, "magnetic_order": "none"}, "notes_on_the_results": {"notes": ["By Löwdin's projections, Ga's p orbital along the axis of Vzz holds 1.28 electrons, and the two across it 1.13 each on average. These counts move charge from anions to cations, so they compare only between sites with like neighbours, and to about 0.03 electron. In our tests an imbalance of under 0.2 electron followed the gradient poorly.", "At Y, Mg and Zn, a coarser mesh of k-points may change the gradient by up to a quarter, or by 0.04 × 10²¹ V/m² where it is small.", "Where the asymmetry is near 1, Vzz's sign and axis say little."]}, "run_times": {"this_property": ["r²SCAN single point with electric field gradients (9 atoms, 2,299 k-points): 17 s on 16 vCPUs (AMD EPYC).", "r²SCAN single point with electric field gradients (9 atoms, 1,215 k-points): 32 s on 4 vCPUs (AMD EPYC).", "r²SCAN single point (9 atoms, 588 k-points): 24 s on 4 vCPUs (AMD EPYC).", "Together these used 8.3 vCPU-minutes."]}}